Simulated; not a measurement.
{"formula": "ZnInGaO4", "space_group": "R3m", "property": "point defect", "of": {"defect": "W on Zn's site"}, "method": {"name": "DD-RSH-CAM supercell at one k-point, with the atoms relaxed from where r²SCAN left them after a search in PBEsol, and corrected for its size, with r²SCAN's changes of energy in a larger supercell of 175 atoms", "program": "VASP 6.6.1, with our DFT code for the band gap and the permittivities, and pydefect 0.10.1 for the correction", "known_error": "Only four levels of V to Ni in semiconductors were checked, which were 0.5 eV from measured ones on average and up to 1.2; those tests had no larger supercell, no relaxation in the hybrid and no 4d or 5d guest. This method failed a later check on impurities of many sorts, though it would have passed without the cases in Ge. It missed 6 of 24 measured levels, and we allowed at most a fifth. With each missed one put at a band edge, it was off by 19% of the gap on average, and a guess of mid-gap by 28%. That leaves out 82 more, which it hadn't settled or hadn't been run for. Of the 17 in hosts other than Ge it missed 3, and was off by 14%, against that guess's 25%."}, "notes": ["Charges from +4 to +2 were calculated, in a supercell of 63 atoms whose images lie 9.9 Å apart. There, at one mean-value k-point, away from Γ, VASP relaxed eleven defect structures with PBEsol, and then, with r²SCAN, the best at each charge that the defect held. A relaxation stops, often at its first step in the second functional, once it is predicted to gain under 4 meV more in the first or 8 meV in the second, and that gain is counted. One that runs out of steps may have up to 50 meV left. The size correction (after Kumagai and Oba) uses a static permittivity of 9.4 to 13.0 by axis.", "Spin–orbit coupling is left out, though it is strong in the 5d shell of W, so any level or spin that involves that shell is less sure.", "The remaining notes are on the crystal's structure and ground state.", "The gap of an oxide of Zn, Cd, In or tetravalent Sn in r²SCAN is often half the real one."], "caution": "Some of these results are doubtful; see the notes after them.", "structure": {"cell": {"a": 3.311, "c": 25.764}, "sites": [["Zn", "3a", 0, 0, 0], ["In", "3a", 0, 0, 0.2157], ["Ga", "3a", 0, 0, 0.4316], ["O", "3a", 0, 0, 0.0977], ["O", "3a", 0, 0, 0.3553], ["O", "3a", 0, 0, 0.5074], ["O", "3a", 0, 0, 0.9235]], "relaxed_in": "r²SCAN", "starting_structure": "a calculated one from the Materials Project"}, "values": {"stable_charges": null, "transition_levels": null}, "ground_state": {"method": "r²SCAN", "program": "our DFT code", "energy_above_hull_meV_per_atom": 22, "magnetic_order": "none"}, "notes_on_the_results": {"notes": ["VASP then relaxed the perfect cell and three of the defect's structures in DD-RSH-CAM, on the same lattice. The perfect cell's atoms moved by up to 0.02 Å, which gained 0.05 eV, and the defect's structures were given the same moves beforehand. The valence-band top is the perfect cell's highest level, moved by r²SCAN's step from its k-point to the true top. The gap of 4.47 eV is DD-RSH-CAM's by our DFT code on r²SCAN's structure, plus the 0.05 eV by which relaxing widened it at the cell's k-point. DD-RSH-CAM's share of exact exchange falls from 100% at short range to 24% at long range, which is the inverse of the crystal's electronic permittivity, and is half way between at 0.3 Å.", "With r²SCAN, VASP also relaxed the states that are stable or nearly so in a larger supercell, of 175 atoms whose images lie 12.8 Å apart, and corrected them likewise. That changed their energies by −0.43 eV at +4 and −0.20 eV at +3. DD-RSH-CAM wasn't run in that cell, and its energies at those charges are given the same changes. A still larger cell might move a level by up to as much again, either way.", "Its levels in DD-RSH-CAM aren't settled, since not every run finished soundly.", "Counting from the valence-band top, the study from r²SCAN's energies, in HSE06's gap of 3.0 eV, has (+4/+3) at 2.08 eV; (+3/+2) not settled; (+2/+1) not settled; (+1/0) not settled. That puts (+4/+3) 0.93 eV below HSE06's conduction-band bottom. Not all of that study's levels are settled.", "These further numbers aren't settled. By DD-RSH-CAM's own states, at +4 and +3, (+4/+3) lies 1.76 eV below the conduction-band bottom.", "This defect has no settled list of stable charges in HSE06 or DD-RSH-CAM, so the functionals aren't compared on those, or on whether it has donor or acceptor levels. The one level that can be compared is (+4/+3): r²SCAN and HSE06 put it 69% and 63% of the way up their gaps, and differ by 6% of the gap. Levels that aren't settled in r²SCAN, HSE06 or DD-RSH-CAM are left out of this comparison, and the functionals may differ more on those. These results aren't independent: each hybrid starts from r²SCAN's structures and spins and tries no other charge, and r²SCAN takes HSE06's band edges.", "Across a series of dopants on Zn's site in this crystal, r²SCAN, HSE06 and DD-RSH-CAM mostly agree on the trend of the levels that all three give as values. Among 15 dopants, 74 pairs of those levels have the same charges and lie at least 5% of the gap apart in some functional, and all three put 62 of these pairs in the same order. That leaves out any level that one of them doesn't settle, on which they may agree less. On whether a dopant can turn positive, negative, both or neither anywhere in the gap, they agree for 13 of the 15 whose stable charges all three give."]}, "run_times": {"this_property": ["Our DFT code, r²SCAN DFPT permittivity and Born charges with their ground state (7 atoms, 256 k-points, further k-points of its own for the field's response): 12 s on 16 vCPUs (AMD EPYC).", "Our DFT code, RPA@r²SCAN dielectric matrix at one q-point with its ground state (7 atoms, 16 k-points, 732 empty bands, 150 eV screening cutoff): 9 s on 4 vCPUs (AMD EPYC).", "Our DFT code, DD-RSH-CAM single point (7 atoms, 121 k-points): 15 s on 16 vCPUs (AMD EPYC).", "Our DFT code, DD-RSH-CAM's screened stand-in single point with band energies (7 atoms, 121 k-points, bands at 3 k-points): 36 s on 16 vCPUs (AMD EPYC).", "Our DFT code, r²SCAN single point (7 atoms, 121 k-points): 4 s on 4 vCPUs (AMD EPYC).", "Our DFT code, HSE06 single point with band energies (7 atoms, 121 k-points, bands at 3 k-points): 31 s on 16 vCPUs (AMD EPYC).", "Our DFT code, r²SCAN single point with band energies (7 atoms, 432 k-points, bands at 4 k-points): 5 s on 4 vCPUs (AMD EPYC).", "Our DFT code, r²SCAN DFPT Γ-point phonons, permittivity and Born charges with their ground state (7 atoms, 256 k-points, further k-points of its own for the field's response): 15 s on 16 vCPUs (AMD EPYC).", "pydefect, finite-size charge corrections, 17 runs: 1 to 3 s each on 4 vCPUs, summing to 37 s.", "Its runs, timed or not, include those on the perfect crystal, and the semilocal search for the defect's structures."]}}